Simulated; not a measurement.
{"formula": "C4H14Br4N2Pb", "space_group": "P-1", "property": "orbital make-up of the electronic states", "method": {"name": "r²SCAN+rVV10, with Löwdin's projections of the states", "program": "our DFT code", "known_error": "In our tests on 61 crystals, our DFT code and VASP agreed within 0.05 eV on a centre and 1 point on a share nine times in ten, but another choice of orbitals often changes a share by 10 to 60% of itself, and typically moves a centre by 0.1 eV, or by 0.3 for an early metal's d and 0.7 for a metal's p."}, "notes": ["Our DFT code projects the states on free atoms' orbitals, made orthogonal by Löwdin's method, and our own script averages over energy, so counts and shares are approximate.", "A shell's centre is the mean energy of the middle 80% of its filled states, over all its element's atoms, and its marks are the means around their 10% and 90% points. Its count includes its share of the bonds, so a formally empty shell has one too.", "Energies are from the valence-band top, and states are counted down to −12 eV, or −17 for Pb 6s. A shell may have gaps between its marks, so its centre is a mean and needn't be a level. Weight in a distant band can pull a mark far out, and the centre too.", "The shares of the highest filled and the lowest empty state are means over any states that are degenerate with them. Those within 0.3 eV can differ, since a flatter band nearby can outweigh that state.", "The rest of the states lies in shells that aren't named, such as most elements' outer s, or in no orbital, as between the atoms.", "These states are calculated without spin–orbit coupling, which would split Br 4p and Pb 6p.", "The remaining notes are on the crystal's structure and ground state.", "Without spin–orbit coupling, the gap in r²SCAN+rVV10 of a halide of Tl or Pb is typically about 10% too narrow.", "With spin–orbit coupling a gap in r²SCAN+rVV10 is usually too narrow, so it needn't be nearer the real one than the gap without."], "caution": "Some of these results are doubtful; see the notes after them.", "structure": {"cell": {"a": 7.983, "b": 8.365, "c": 10.508, "alpha": 78.48, "beta": 70.29, "gamma": 89.08}, "sites": [["N", "2i", 0.0865, 0.4929, 0.7442], ["N", "2i", 0.3509, 0.9966, 0.2641], ["H", "2i", 0.0285, 0.4693, 0.2754], ["H", "2i", 0.0743, 0.3673, 0.7712], ["H", "2i", 0.0918, 0.5397, 0.8263], ["H", "2i", 0.1325, 0.734, 0.5108], ["H", "2i", 0.2127, 0.8001, 0.6296], ["H", "2i", 0.2217, 0.947, 0.2948], ["H", "2i", 0.2583, 0.4647, 0.551], ["H", "2i", 0.3443, 0.1209, 0.2342], ["H", "2i", 0.3631, 0.5318, 0.6574], ["H", "2i", 0.3624, 0.034, 0.4509], ["H", "2i", 0.4268, 0.9515, 0.1797], ["H", "2i", 0.4495, 0.7097, 0.3589], ["H", "2i", 0.4291, -0.0092, 0.6744], ["H", "2i", 0.4734, 0.2394, 0.5163], ["Pb", "1a", 0, 0, 0], ["Pb", "1e", 0.5, 0.5, 0], ["C", "2i", 0.2419, 0.7231, 0.5525], ["C", "2i", 0.2495, 0.5471, 0.6211], ["C", "2i", 0.4202, 0.7817, 0.4395], ["C", "2i", 0.4324, 0.9623, 0.3748], ["Br", "2i", 0.0635, 0.1137, 0.6966], ["Br", "2i", 0.2138, 0.7077, 0.9406], ["Br", "2i", 0.2925, 0.3885, 0.3002], ["Br", "2i", 0.3343, 0.206, 0.9478]], "relaxed_in": "r²SCAN+rVV10", "starting_structure": "a measured one from the Crystallography Open Database"}, "values": {"filled_shells": {"N 2p": {"electrons_per_atom": 3.9, "centre_eV": -8.44, "lower_mark_eV": -10.1, "upper_mark_eV": -5.3}, "H 1s": {"electrons_per_atom": 0.6, "centre_eV": -6.47, "lower_mark_eV": -10.3, "upper_mark_eV": -3.3}, "Pb 6s": {"electrons_per_atom": 2.0, "centre_eV": -6.7, "lower_mark_eV": -8.4, "upper_mark_eV": -0.8}, "Pb 6p": {"electrons_per_atom": 1.2, "centre_eV": -2.78, "lower_mark_eV": -3.4, "upper_mark_eV": -2.0}, "C 2p": {"electrons_per_atom": 3.0, "centre_eV": -5.47, "lower_mark_eV": -9.3, "upper_mark_eV": -3.4}, "Br 4p": {"electrons_per_atom": 5.5, "centre_eV": -1.75, "lower_mark_eV": -3.0, "upper_mark_eV": -1.1}}, "shares_within_0.3_eV_of_the_valence_band_top_percent": {"Br 4p": 75, "Pb 6s": 22, "Pb 6p": 2, "the rest": 1}, "shares_within_0.3_eV_of_the_conduction_band_bottom_percent": {"Pb 6p": 80, "Br 4p": 8, "H 1s": 1, "the rest": 11}, "shares_of_the_highest_filled_state_percent": {"Br 4p": 76, "Pb 6s": 23}, "shares_of_the_lowest_empty_state_percent": {"Pb 6p": 83, "Br 4p": 5, "H 1s": 1, "the rest": 11}}, "ground_state": {"method": "r²SCAN+rVV10", "program": "our DFT code", "energy_above_hull_meV_per_atom": 49, "magnetic_order": "none"}, "notes_on_the_results": {"notes": ["What a shell has below the lowest energy that is counted, as in the 2s bands of N, O and F, is left out, so its count can be short. That limit may run through a band here, so the marks and centres of N 2p and H 1s may depend on it."]}, "run_times": {"this_property": ["Our DFT code, r²SCAN+rVV10 single point with density of states (50 atoms, 36 k-points, 336-point k-mesh for the density of states): 3.9 min on 16 vCPUs (Intel Xeon)."]}}